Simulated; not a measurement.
{"formula": "Sc4GaSe2S", "space_group": "P2/m", "property": "optical response and colour of a metal", "method": {"name": "r²SCAN", "program": "dft", "known_error": "In our tests on 21 metals, its reflectance near 633 nm missed the measured one by 4 percentage points in the median, but by 19 to 28 in copper, TiN and AuAl₂, and in an earlier test by 38 in VN."}, "notes": ["The spectrum is that of independent particles, without local fields or spin–orbit coupling. The free electrons' damping isn't calculated, but taken as 0.1 eV. The transitions between bands are smeared by 0.1 eV, and their lifetimes, which would smooth peaks and dips, are left out.", "A reflectance is a flat surface's at normal incidence, and the colour is that of its mirror reflection in daylight. They and ε are means over polarisations. The film is free-standing and has that mean ε, and the sunlight is AM1.5G. The sphere is far smaller than the wavelength, and a value for a range is a mean over photon energy.", "The lowest plasmon is taken as the first energy at which ε₁ rises through zero with an ε₂ under 2, or under 5 if that zero is sharp. The strongest peak of energy loss can lie far higher. Over 8 eV ε₁ often grazes zero, so the plasmon can be many eV wide, and another zero could have counted. Its energy hasn't been tested against measurement."], "structure": {"cell": {"a": 6.659, "b": 3.785, "c": 6.704, "beta": 109}, "sites": [["Sc", "2m", 0.2527, 0, 0.7684], ["Sc", "2n", 0.2459, 0.5, 0.2392], ["Ga", "1a", 0, 0, 0], ["Se", "1f", 0, 0.5, 0.5], ["Se", "1g", 0.5, 0, 0.5], ["S", "1e", 0.5, 0.5, 0]], "relaxed_in": "r²SCAN", "starting_structure": "a calculated one from the Alexandria database"}, "values": {"unscreened_plasma_energy_of_free_electrons_eV": 3.56, "least_unscreened_plasma_energy_over_polarisations_eV": 3.22, "polarisation_of_plasmon_and_onset": "in the direction in which the crystal conducts best", "lowest_plasmon_eV": 17.91, "interband_onset_eV": null, "reflectance_percent": {"450 nm": 33, "550 nm": 39, "633 nm": 43, "650 nm": 44}, "permittivity_at_633_nm": {"ε1": 0.44, "ε2": 11}, "interband_ε2": {"0.5 eV": 16, "0.75 eV": 18, "1 eV": 17, "1.25 eV": 16, "1.5 eV": 14, "2 eV": 10, "3 eV": 7.0, "5 eV": 6.9}, "colour_CIELAB": {"L*": 69, "a*": 1, "b*": 7, "C*": 7}, "sunlight_absorbed_by_an_opaque_piece_percent": 55, "daylight_through_a_10_nm_film_percent": 42, "width_of_hyperbolic_range_eV": 0.0, "absorption_of_a_small_sphere_in_water_um2_per_um3": {"400 to 700 nm": 23, "700 to 1350 nm": 8.9}, "mean_interband_ε2_from_800_to_2500_nm": 17}, "ground_state": {"method": "r²SCAN", "program": "dft", "energy_above_hull_meV_per_atom": 50, "magnetic_order": "none"}, "notes_on_the_results": {"notes": ["The free electrons' plasma energy is 3.56 eV (3.8 at 27° from a, 3.7 along b and 3.2 at 46° from c). The plasmon is given for light polarised in the direction in which the crystal conducts best. That polarisation's ε₁ first rises through zero at 0.76 eV, but with an ε₂ of 15 that is too damped to count as a plasmon. The lowest zero that is sharp, or has little loss, is the plasmon at 17.91 eV.", "Up to 8 eV, the mean ε₂ of the transitions between bands has local peaks of 18 at 0.8 eV and 7.9 at 5.6 eV. For light polarised in the direction in which the crystal conducts best, the ε₂ of the transitions between bands is already over 1 at 0.3 eV, the lowest energy that is looked at, so no onset is given. A clear window, in which it stays under 1 just above the plasmon, is looked for only where the plasmon lies under 5 eV.", "At 633 nm, by axis, ε is −0.14 + 12i at 28° from a, 0.69 + 11i at 47° from c and 0.78 + 9.9i along b. Depending on the polarisation, the reflectance runs from 40 to 45%, a contrast of 5 points.", "Between 0.5 and 5 eV, a small sphere of it in water absorbs with its most prominent peak at 4.02 eV, where its cross-section for each volume is 36 μm² per μm³ and ε is 0.66 + 5.6i for the polarisation that absorbs most. The sphere's plasmon needs ε₁ near −3.5 and a small ε₂.", "From 0.76 eV to 1.65 eV, ε₁ is negative for one polarisation and positive for another, and that is the widest of several such stretches. But to count as hyperbolic it has to be larger in size than ε₂ in both, and no such range is 0.05 eV wide. Within that stretch it comes nearest at 1.08 eV, where ε is −4.3 + 18i along b and 4.3 + 18i at 33° from c."]}, "run_times": {"this_property": ["r²SCAN single point with independent-particle optics (8 atoms, 384 k-points, 192-point k-mesh for the optics, 116 bands, k·p interpolation between the k-points): 93 s on 4 vCPUs (AMD EPYC)."]}}